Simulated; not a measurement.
{"formula": "Ba2PdAuSb2", "space_group": "P-6m2", "property": "optical response and colour of a metal", "method": {"name": "r²SCAN+rVV10", "program": "dft", "known_error": "In our tests on 21 metals, its reflectance near 633 nm missed the measured one by 4 percentage points in the median, but by 19 to 28 in copper, TiN and AuAl₂, and in an earlier test by 38 in VN."}, "notes": ["The spectrum is that of independent particles, without local fields or spin–orbit coupling. The free electrons' damping isn't calculated, but taken as 0.1 eV. The transitions between bands are smeared by 0.1 eV, and their lifetimes, which would smooth peaks and dips, are left out.", "A reflectance is a flat surface's at normal incidence, and the colour is that of its mirror reflection in daylight. They and ε are means over polarisations. The film is free-standing and has that mean ε, and the sunlight is AM1.5G. The sphere is far smaller than the wavelength, and a value for a range is a mean over photon energy.", "The lowest plasmon is taken as the first energy at which ε₁ rises through zero with an ε₂ under 2, or under 5 if that zero is sharp. The strongest peak of energy loss can lie far higher. Over 8 eV ε₁ often grazes zero, so the plasmon can be many eV wide, and another zero could have counted. Its energy hasn't been tested against measurement."], "values": {"unscreened_plasma_energy_of_free_electrons_eV": 3.21, "least_unscreened_plasma_energy_over_polarisations_eV": 0.21, "polarisation_of_plasmon_and_onset": "across c", "lowest_plasmon_eV": 11.13, "interband_onset_eV": 0.4, "reflectance_percent": {"450 nm": 34, "550 nm": 39, "633 nm": 45, "650 nm": 43}, "permittivity_at_633_nm": {"ε1": 3.2, "ε2": 13}, "interband_ε2": {"0.5 eV": 2.6, "0.75 eV": 15, "1 eV": 16, "1.25 eV": 9.2, "1.5 eV": 7.8, "2 eV": 12, "3 eV": 6.9, "5 eV": 6.7}, "colour_CIELAB": {"L*": 70, "a*": 2, "b*": 7, "C*": 8}, "sunlight_absorbed_by_an_opaque_piece_percent": 58, "daylight_through_a_10_nm_film_percent": 43, "width_of_hyperbolic_range_eV": 0.26, "absorption_of_a_small_sphere_in_water_um2_per_um3": {"400 to 700 nm": 19, "700 to 1350 nm": 7.7}, "mean_interband_ε2_from_800_to_2500_nm": 11}, "structure": {"cell": {"a": 4.661, "c": 9.639}, "sites": [["Ba", "2g", 0, 0, 0.2431], ["Pd", "1c", "1/3", "2/3", 0], ["Au", "1f", "2/3", "1/3", 0.5], ["Sb", "1d", "1/3", "2/3", 0.5], ["Sb", "1e", "2/3", "1/3", 0]], "relaxed_in": "r²SCAN+rVV10", "starting_structure": "a calculated one from the Open Quantum Materials Database"}, "ground_state": {"method": "r²SCAN+rVV10", "program": "dft", "energy_above_hull_meV_per_atom": 0, "magnetic_order": "none"}, "notes_on_the_results": {"notes": ["The free electrons' plasma energy is 3.21 eV (3.9 across c and 0.2 along c). The plasmon is given for light polarised across c, where the crystal conducts best. That polarisation's ε₁ first rises through zero at 1.49 eV, but with an ε₂ of 8.3 that is too damped to count as a plasmon. The lowest zero that is sharp, or has little loss, is the plasmon at 11.13 eV.", "Up to 8 eV, the mean ε₂ of the transitions between bands has local peaks of 18 at 0.9 eV, 13 at 1.9 eV and 8.2 at 4.0 eV. For light polarised across c, the ε₂ of the transitions between bands first reaches 1 at 0.40 eV. A clear window, in which it stays under 1 just above the plasmon, is looked for only where the plasmon lies under 5 eV.", "At 633 nm, by axis, ε is −0.39 + 17i across c and 10 + 5.3i along c. Depending on the polarisation, it reflects 51% across c and 31% along c, a contrast of 20 points.", "Between 0.5 and 5 eV, a small sphere of it in water absorbs with its most prominent peak at 1.48 eV, where its cross-section for each volume is 13 μm² per μm³ and ε is −0.24 + 8.3i for the polarisation that absorbs most. By 5 eV that cross-section has risen further, to 59. The sphere's plasmon needs ε₁ near −3.5 and a small ε₂.", "From 0.3 eV, the lowest energy that is looked at, to 0.56 eV the crystal is hyperbolic: ε₁ is negative for one polarisation and positive for another, and in both larger in size than ε₂. The loss matters least at 0.38 eV, where ε is −76 + 27i across c and 10 + 0.08i along c. Its upper end is set by the negative ε₁, and just beyond it ε is −14 + 16i across c."]}, "run_times": {"this_property": ["r²SCAN+rVV10 single point with independent-particle optics (6 atoms, 500 k-points, 109 bands, k·p interpolation between the k-points): 97 s on 4 vCPUs (AMD EPYC)."]}}